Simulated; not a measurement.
{"formula": "ZnTiO3", "space_group": "R-3", "property": "core-level binding energy in X-ray photoemission", "of": {"line": "Zn 2p3/2"}, "method": {"name": "HSE06 without the valence electrons' spin–orbit coupling, with a core electron taken out of one atom in a supercell of 80 atoms, and the valence electrons relaxed (ΔSCF)", "program": "dft", "known_error": "In our tests without moments, this calculation in HSE06 put 15 measured lines of elements past Ti too low by 0.4 to 2.8 eV, so only differences between one element's crystals should be set against measurements."}, "notes": ["The hole leaves the supercell charged. The DFT code adds 0.42 eV for its periodic images, with the electrons' permittivity of 4.6 to 5.7 that it gives in r²SCAN.", "Counted from the valence band's top, an energy tells as much of that top as of the atom's charge, and a spectrum that is counted from the Fermi level would lie higher.", "The energies are the calculation's own, with no measured line to set their scale. In the supercell, the DFT code's search for a lower state of the electrons was off. Satellites, vibrations and surfaces are left out.", "The remaining notes are on the crystal's structure and ground state.", "In a wide-gap oxide of Ti, V, Nb, Ta, Mo or W, the gap in r²SCAN is typically 0 to 15% below the measured edge of absorption, by our tests."], "caution": "The crystal's structure or ground state is in some doubt; see the notes after the results.", "values": {"binding_energy_from_the_valence_band_top_eV": 1015.9, "counted_from": "the valence band's top"}, "structure": {"cell": {"a": 5.071, "c": 13.874}, "sites": [["Zn", "6c", 0, 0, 0.1395], ["Ti", "6c", 0, 0, 0.3542], ["O", "18f", 0.0163, 0.3702, 0.9209]], "relaxed_in": "r²SCAN", "starting_structure": "a calculated one from the Materials Project"}, "ground_state": {"method": "r²SCAN", "program": "dft", "energy_above_hull_meV_per_atom": 9, "magnetic_order": "none"}, "notes_on_the_results": {"notes": ["The same calculation in plain r²SCAN gives 1021.98 eV. Part of that difference is the core's own, and alike in all of the element's crystals.", "The energies include +0.07 eV, by which a finer search of the k-points moves their zero in the ground state's own functional.", "The remaining notes are on the crystal's structure and ground state.", "Only estimates put some other structures of this formula higher, so one may still be lower. They rest partly on a stored DFT result in the DFT code's r²SCAN, and partly on structures that a learned potential relaxed, and DFT didn't."]}, "run_times": {"this_property": ["HSE06 single point (10 atoms, 72 k-points): 9 s on 16 vCPUs (AMD EPYC).", "r²SCAN DFPT permittivity and Born charges with their ground state (10 atoms, 98 k-points, 98-point k-mesh for the density and further k-points of its own for the field's response): 6 s on 16 vCPUs (AMD EPYC).", "pydefect, image-charge correction: 1 s on 4 vCPUs (AMD EPYC).", "HSE06 ΔSCF core-level binding energy from a ground state and a spin-polarised core-hole run (80 atoms, 9 k-points): 32 min on 16 vCPUs (AMD EPYC).", "r²SCAN single point (10 atoms, 72 k-points): 5 s on 4 vCPUs (AMD EPYC).", "r²SCAN ΔSCF core-level binding energy from a ground state and a spin-polarised core-hole run (80 atoms, 9 k-points): 63 s on 16 vCPUs (AMD EPYC).", "Together these used 9.0 vCPU-hours."]}}